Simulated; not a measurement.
{"material": "amorphous Ba₀.₇La₀.₃O₁.₁₅ on GaN", "family": "amorphous insulators on GaN and silicon carbide", "design": {"channel": "GaN", "host": "Ba", "guest": "La", "share": 0.3, "nitrogen": 0}, "what": "one cell of amorphous Ba₀.₇La₀.₃O₁.₁₅", "formula": "Ba28La12O46", "method": "Quenched from the melt with the learned potential PET-MAD, which also gave the vibrations, and relaxed with its cell in r²SCAN (our DFT code). The gap with vibrations is from one snapshot, so its difference from the gap at rest is noisy. A gap is at Γ. It passes over one filled level for every 20 anions, and up to as many empty ones that are spread over fewer than ten atoms. The optical permittivity is from r²SCAN in VASP.", "check_against_measurements": {"summary": "Barriers for holes were compared with 18 photoemission values from three groups, mostly of simple oxides on GaN. A change of insulator within one group's values was 0.63 eV off, against 1.03 eV for predicting no change, but among the metal oxides alone it was hardly better than predicting no change. Barriers for electrons failed the same check (1.6 eV off, no better than no change), and oxynitrides, the interface's own dipole and the other properties are unchecked.", "properties": {"barrier for holes": {"bar": "missed, with an error in a change of 0.63 eV, where 0.5 was allowed and predicting no change gives 1.03", "least_change_taken_as_resolved": "0.65 eV"}}, "failed": {"barrier for electrons": "an error in a change of 1.63 eV, against a bar of 0.50 and 1.60 for predicting no change"}}, "known_limit": "Against 12 measured cases on GaN and SiC, ten of this method's conduction edges were within about 0.8 eV, as often high as low. MgO's was about 3 eV too low, and that of an oxide of Al and Ti 1.5 eV too high. So a change in the barrier for electrons between insulators was no better than predicting none.", "caveats": ["By our own rule, a cell is partly crystallised if its cations' strongest Bragg peak is over half a perfect crystal's. Glassy ones have 0.15 to 0.4 of it, and some lie between.", "The hybrid's gaps of these glasses can miss those of real films by about 2 eV either way. Silica's is 9.9 eV against a measured 8.9 (Afanas'ev and Stesmans, 2000), and MgO's barriers on GaN are 2.3 eV for holes and 0.1 for electrons, against a measured 1.2 and 2.8 (Supardan and colleagues, 2019)."], "quench_ps": 13.8, "partly_crystallised": false, "density_g_cm3": 5.123, "optical_permittivity_zz": 3.565, "gap_ev": {"r2scan": 2.506, "hse06": 3.395, "dielectric_dependent_pbe0": 4.361, "dielectric_dependent_pbe0_with_vibrations": 4.088}, "cations": {"Ba": {"anions_around": 4.821, "median_bond_angstrom": 2.645}, "La": {"anions_around": 5.083, "median_bond_angstrom": 2.38}}, "largest_force_left_ev_angstrom": 0.041, "structure_from_learned_potential": {"lattice_angstrom": [[12.667, 0.0, 0.0], [0.0, 12.667, 0.0], [0.0, 0.0, 12.667]], "sites_fractional": [["Ba", 0.6952, 0.4641, 0.3414], ["O", 0.0228, 0.1495, 0.0681], ["O", 0.8676, 0.7131, 0.0499], ["O", 0.9545, 0.7644, 0.6331], ["O", 0.502, 0.7776, 0.6793], ["Ba", 0.7957, 0.1486, 0.4007], ["O", 0.0656, 0.6401, 0.8876], ["Ba", 0.3443, 0.7628, 0.0682], ["O", 0.9012, 0.3145, 0.7503], ["O", 0.7723, 0.632, 0.8123], ["O", 0.5752, 0.7044, 0.926], ["O", 0.5891, 0.4574, 0.948], ["O", 0.6105, 0.188, 0.7472], ["Ba", 0.6399, 0.2355, 0.1015], ["O", 0.8503, 0.3363, 0.4352], ["Ba", 0.1626, 0.9745, 0.9496], ["Ba", 0.9292, 0.5128, 0.7952], ["Ba", 0.8626, 0.0357, 0.033], ["Ba", 0.2104, 0.2884, 0.091], ["Ba", 0.4799, 0.4964, 0.1272], ["Ba", 0.4227, 0.111, 0.8595], ["La", 0.9625, 0.285, 0.5887], ["O", 0.2172, 0.9011, 0.1414], ["O", 0.5619, 0.3486, 0.251], ["Ba", 0.2629, 0.8541, 0.3749], ["O", 0.9716, 0.0022, 0.8366], ["O", 0.7395, 0.9037, 0.8735], ["La", 0.986, 0.4424, 0.3572], ["Ba", 0.0952, 0.1142, 0.2759], ["O", 0.0444, 0.3211, 0.2365], ["O", 0.0717, 0.6191, 0.3442], ["Ba", 0.2059, 0.5104, 0.8681], ["O", 0.5013, 0.8674, 0.1694], ["O", 0.2596, 0.1418, 0.9576], ["La", 0.3337, 0.8565, 0.7215], ["O", 0.3569, 0.5294, 0.7199], ["Ba", 0.2478, 0.3973, 0.6039], ["O", 0.7598, 0.1044, 0.2013], ["O", 0.6088, 0.0839, 0.4701], ["O", 0.3562, 0.5742, 0.9689], ["Ba", 0.6147, 0.9947, 0.2764], ["Ba", 0.7218, 0.3303, 0.8452], ["O", 0.8718, 0.5108, 0.2377], ["Ba", 0.4293, 0.6325, 0.5431], ["La", 0.6666, 0.7723, 0.7747], ["O", 0.4562, 0.8429, 0.4182], ["Ba", 0.0126, 0.58, 0.0711], ["La", 0.4829, 0.5668, 0.8469], ["La", 0.9326, 0.3169, 0.0773], ["O", 0.6538, 0.6178, 0.1831], ["O", 0.3143, 0.4874, 0.4426], ["O", 0.7105, 0.8374, 0.3436], ["La", 0.2451, 0.5559, 0.2983], ["O", 0.3073, 0.4252, 0.1992], ["O", 0.5231, 0.099, 0.0311], ["Ba", 0.3613, 0.039, 0.1394], ["Ba", 0.9321, 0.7931, 0.8522], ["La", 0.5521, 0.9129, 0.5456], ["O", 0.8524, 0.4667, 0.9812], ["Ba", 0.0519, 0.1969, 0.8476], ["Ba", 0.7829, 0.0532, 0.738], ["O", 0.2738, 0.1693, 0.2537], ["O", 0.3701, 0.9048, 0.9], ["O", 0.0708, 0.385, 0.9724], ["Ba", 0.0952, 0.6534, 0.553], ["Ba", 0.571, 0.9049, 0.9894], ["La", 0.5295, 0.1829, 0.5951], ["O", 0.368, 0.2431, 0.5497], ["Ba", 0.3883, 0.3047, 0.3438], ["O", 0.4298, 0.0227, 0.6405], ["O", 0.376, 0.6662, 0.2495], ["O", 0.6205, 0.6294, 0.4455], ["O", 0.8099, 0.2169, 0.9786], ["O", 0.1623, 0.0119, 0.4562], ["La", 0.2478, 0.1011, 0.5855], ["O", 0.8992, 0.1094, 0.5689], ["O", 0.0493, 0.4512, 0.5507], ["O", 0.7119, 0.8843, 0.629], ["Ba", 0.0247, 0.9543, 0.6209], ["Ba", 0.8431, 0.7122, 0.2406], ["Ba", 0.7848, 0.7444, 0.513], ["O", 0.1321, 0.2254, 0.653], ["La", 0.7237, 0.5964, 0.0052], ["O", 0.2638, 0.7663, 0.572], ["O", 0.2063, 0.9829, 0.7233], ["La", 0.552, 0.7305, 0.2966]]}, "structure_after_r2scan": {"lattice_angstrom": [[12.965, -0.055, -0.323], [-0.055, 12.5, -0.119], [-0.323, -0.119, 12.505]], "sites_fractional": [["Ba", 0.7013, 0.4776, 0.3463], ["O", 0.02, 0.1718, 0.1078], ["O", 0.8575, 0.738, 0.0719], ["O", 0.9601, 0.7697, 0.6448], ["O", 0.5013, 0.7272, 0.7079], ["Ba", 0.7714, 0.171, 0.3745], ["O", 0.0775, 0.6554, 0.8921], ["Ba", 0.3312, 0.759, 0.0602], ["O", 0.8949, 0.3173, 0.7364], ["O", 0.7803, 0.6421, 0.7952], ["O", 0.5892, 0.7098, 0.9382], ["O", 0.5988, 0.464, 0.9471], ["O", 0.611, 0.1895, 0.7565], ["Ba", 0.6405, 0.238, 0.0935], ["O", 0.8725, 0.3523, 0.4096], ["Ba", 0.1639, 0.9517, 0.9045], ["Ba", 0.9399, 0.5099, 0.8089], ["Ba", 0.8642, 0.0507, 0.0295], ["Ba", 0.2046, 0.2694, 0.0911], ["Ba", 0.4815, 0.4948, 0.1174], ["Ba", 0.4148, 0.114, 0.8555], ["La", 0.9575, 0.2862, 0.5723], ["O", 0.1839, 0.8958, 0.1174], ["O", 0.6076, 0.2922, 0.2848], ["Ba", 0.2499, 0.8079, 0.3881], ["O", 0.9725, 0.0075, 0.8209], ["O", 0.7367, 0.9253, 0.8788], ["La", 0.9921, 0.5002, 0.3792], ["Ba", 0.1059, 0.0404, 0.2488], ["O", 0.06, 0.4598, 0.2062], ["O", 0.1335, 0.6319, 0.3869], ["Ba", 0.211, 0.5087, 0.8774], ["O", 0.4764, 0.8646, 0.1692], ["O", 0.2439, 0.1337, 0.9425], ["La", 0.3618, 0.8579, 0.7105], ["O", 0.3465, 0.506, 0.7305], ["Ba", 0.2462, 0.3851, 0.5907], ["O", 0.735, 0.0678, 0.1789], ["O", 0.6054, 0.0816, 0.4688], ["O", 0.37, 0.5774, 0.9685], ["Ba", 0.5744, 0.0238, 0.2652], ["Ba", 0.7241, 0.3369, 0.8399], ["O", 0.8623, 0.6187, 0.3807], ["Ba", 0.4294, 0.6149, 0.5398], ["La", 0.6638, 0.7802, 0.7842], ["O", 0.4446, 0.8049, 0.4348], ["Ba", 0.0216, 0.6396, 0.0845], ["La", 0.4849, 0.5739, 0.8391], ["La", 0.9528, 0.3439, 0.0732], ["O", 0.6616, 0.6181, 0.191], ["O", 0.3252, 0.4516, 0.4257], ["O", 0.6537, 0.8595, 0.3541], ["La", 0.2442, 0.5203, 0.2817], ["O", 0.3359, 0.3926, 0.1844], ["O", 0.5058, 0.1045, 0.0366], ["Ba", 0.3436, 0.0257, 0.1146], ["Ba", 0.9262, 0.8018, 0.8435], ["La", 0.5779, 0.9008, 0.5172], ["O", 0.8746, 0.4985, 0.9979], ["Ba", 0.0603, 0.1974, 0.8257], ["Ba", 0.7797, 0.057, 0.7248], ["O", 0.2705, 0.1442, 0.253], ["O", 0.3766, 0.9071, 0.9004], ["O", 0.0733, 0.3714, 0.9446], ["Ba", 0.1117, 0.6584, 0.6004], ["Ba", 0.5811, 0.9128, 0.0056], ["La", 0.5247, 0.171, 0.5982], ["O", 0.3633, 0.2258, 0.5485], ["Ba", 0.406, 0.2802, 0.3403], ["O", 0.4462, 0.0082, 0.6334], ["O", 0.3654, 0.6452, 0.2318], ["O", 0.6052, 0.6171, 0.4463], ["O", 0.8122, 0.2407, 0.9918], ["O", 0.1455, 0.9779, 0.4455], ["La", 0.2429, 0.0845, 0.5647], ["O", 0.8808, 0.1164, 0.5483], ["O", 0.0489, 0.4594, 0.561], ["O", 0.7181, 0.8691, 0.6313], ["Ba", 0.0104, 0.9628, 0.6], ["Ba", 0.8055, 0.7703, 0.2627], ["Ba", 0.7921, 0.6869, 0.5604], ["O", 0.1241, 0.2087, 0.6241], ["La", 0.7286, 0.6086, 0.0136], ["O", 0.2769, 0.7521, 0.5871], ["O", 0.2166, 0.9779, 0.7077], ["La", 0.5305, 0.7247, 0.2948]]}, "run_times": ["r²SCAN and HSE06 on the channel's crystal in our DFT code (4 atoms): 11 s on 16 vCPUs (Intel Xeon).", "melt, quench and vibrations of the glass with PET-MAD, 6 runs (86 atoms): 1,152 to 1,899 s each on 4 vCPUs (AMD EPYC).", "r²SCAN relaxation of the glass in our DFT code, 6 runs (86 atoms): 140 to 1,143 s each on 16 vCPUs (AMD EPYC, Intel Xeon).", "levels of the glass in our DFT code, once with HSE06 and twice with dielectric-dependent PBE0, 6 runs (86 atoms): 268 to 925 s each on 16 vCPUs (AMD EPYC, Intel Xeon).", "melt and quench of the insulator on the channel with PET-MAD, 10 runs (276 atoms): 622 to 3,044 s each on 16 vCPUs (AMD EPYC, Intel Xeon).", "r²SCAN relaxation of the stack in our DFT code, 10 runs (366 atoms): 561 to 1,652 s each on 16 vCPUs (AMD EPYC, Intel Xeon)."]}